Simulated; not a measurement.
{"formula": "Ag4Br2ClF2", "space_group": "C2/m", "property": "relaxed structure and formation energy", "method": {"name": "r²SCAN", "program": "dft", "known_error": "On oxides and halides in our tests, it missed measured formation enthalpies by 0.07 eV per atom and volumes by 1% on average. Its competing phases and elements may have used any of our builds. Put on one zero, their energies agreed within 0.13 meV per atom in nine of ten, but about one magnetic run in fifty ended in another state."}, "notes": ["The hull is built from a list of measured and predicted phases of these elements, in the same method. Most of those were relaxed by a learned potential and then loosely by DFT, which in a few left the potential's cell as it was.", "In our tests the cohesive energies of 22 transition metals missed by 0.4 eV per atom on average, and a compound carries its elements' errors in proportion.", "The states at the Fermi level are averaged over about 0.1 eV.", "A label such as Ag1 counts that element's sites, in the structure's order.", "The formation energy is relative to fcc Ag, solid Br₂, Cl₂ molecules and F₂ molecules.", "Our list of phases has no other structure of this formula, so none was compared."], "caution": "Some of these results are doubtful; see the notes after them.", "structure": {"cell": {"a": 12.857, "b": 3.754, "c": 9.76, "beta": 126.75}, "sites": [["Ag", "4i", 0.2494, 0, 0.3408], ["Ag", "4i", 0.43, 0, 0.1255], ["Br", "4i", 0.1561, 0, 0.762], ["Cl", "2a", 0, 0, 0], ["F", "4i", 0.3477, 0, 0.6376]], "relaxed_in": "r²SCAN", "before_relaxation": {"source": "a calculated one from the Alexandria database", "space_group": "C2/m", "cell": {"a": 13.619, "b": 3.748, "c": 9.549, "beta": 122.26}, "sites": [["Ag", "4i", 0.2444, 0, 0.3299], ["Ag", "4i", 0.4512, 0, 0.157], ["Br", "4i", 0.1513, 0, 0.7559], ["Cl", "2a", 0, 0, 0], ["F", "4i", 0.3448, 0, 0.6368]]}}, "values": {"formation_energy_eV_per_atom": -0.792, "energy_above_hull_meV_per_atom": 5, "cohesive_energy_eV_per_atom": 2.7, "band_gap_eV": 0.0, "states_at_fermi_level_per_eV_per_atom": 0.39, "unenhanced_sommerfeld_coefficient_mJ_per_K2_per_mol_of_atoms": 0.92, "density_g_per_cm3": 5.85, "volume_Å3_per_atom": 20.97, "magnetic_order": "none", "dimensions_of_bonding": 3, "is_polar": false, "nearest_neighbours_Å": {"Ag–F": 2.33, "Ag–Cl": 2.67, "Ag–Br": 2.72}, "neighbours": {"Ag1": "3 F (2 at 2.33 and 1 at 2.37 Å), 2 Br at 2.73 Å and 1 Cl at 2.93 Å", "Ag2": "1 F at 2.37 Å, 2 Cl at 2.67 Å and 3 Br (2 at 2.72 and 1 at 3.17 Å) [AgFCl₂Br₃ octahedron, uneven bonds, angles 85 to 99°]", "Br": "5 Ag (2 at 2.72, 2 at 2.73 and 1 at 3.17 Å)", "Cl": "6 Ag (4 at 2.67 and 2 at 2.93 Å)", "F": "4 Ag (2 at 2.33 and 2 at 2.37 Å)"}, "shortest_distances_of_other_pairs_Å": {"Ag–Ag": 3.62}, "lowest_mixture_of_other_formulas": [{"formula": "Ag3Br2F2", "space_group": "C2/m", "share_of_atoms": 0.778, "formation_energy_eV_per_atom": -0.841, "structure_is_from": "OQMD"}, {"formula": "AgCl", "space_group": "Fm-3m", "share_of_atoms": 0.222, "formation_energy_eV_per_atom": -0.642, "structure_is_from": "the Materials Project"}], "energy_above_that_mixture_meV_per_atom": 5}, "notes_on_the_results": {"notes": ["DFT reaches this structure both by itself and after a learned potential has taken the relaxation's first steps. No distortion of lower symmetry was looked for, except any that an order of spins or orbitals brings, so the crystal may be unstable against one.", "Through its 2 Br, 1 Cl and 3 F, Ag1 shares edges with 9 Ag, and corners with 4 Ag (Ag–F/Br/Cl–Ag 130 to 180°). Through its 3 Br, 2 Cl and 1 F, Ag2 shares edges with 10 Ag, and corners with 5 Ag (Ag–F/Cl/Br–Ag 130 to 180°).", "No lower state came from starting with parallel or opposed spins.", "By the formula's charges, there are holes on its Ag or its anions, which r²SCAN may spread too far. So the real crystal may have moments or a gap, as most other salts with such holes do in our calculations."]}, "run_times": {"relaxation_and_ground_state": ["The learned potential PET-MAD, first guess at the structure, which DFT may not use (9 atoms): 13 s on 4 vCPUs (AMD EPYC).", "r²SCAN single point, 14 runs (9 atoms): from 13 s (48 k-points, spin-polarised) to 38 s (108 k-points, spin-polarised, light settings) on 4 vCPUs (Intel Xeon), summing to 5.0 min.", "r²SCAN single point, 5 runs: from 9 s (9 atoms, 525 k-points) to 19 s (18 atoms, 72 k-points, spin-polarised, light settings) on 16 vCPUs (Intel Xeon), summing to 74 s.", "r²SCAN relaxation, 3 runs (9 atoms): from 5 s (108 k-points, 2 steps) to 16 s (225 k-points, 7 steps) on 16 vCPUs (Intel Xeon), summing to 31 s.", "r²SCAN single point with band energies (9 atoms, 240 k-points, bands at 347 k-points): 34 s on 16 vCPUs (Intel Xeon).", "Together these used 58 vCPU-minutes."]}}